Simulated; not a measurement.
{"formula": "C18H18N2O6", "space_group": "P-1", "property": "spin–orbit splittings at the band edges", "method": {"name": "r²SCAN with spin–orbit coupling", "program": "dft", "known_error": "In our tests on 11 semiconductors with no atom heavier than tellurium, r²SCAN's split-off energies were typically 5% under the measured ones (in Carrier and Wei, arXiv:cond-mat/0403409), while its gaps are usually too narrow, and its spin splittings have had only one test against measurement (Sakano et al., arXiv:1205.3005)."}, "notes": ["The bands, and so the gap, were made self-consistent with spin–orbit coupling, with no atom moved.", "The crystal has an inversion, which with time reversal keeps every level twofold, so no band's spins are split.", "Coordinates of k are in the reciprocal axes of the conventional cell.", "The remaining notes are on the crystal's structure and ground state.", "In a crystal of molecules, the gap in r²SCAN+rVV10 was typically 35 to 45% narrower than by G₀W₀ in our tests."], "values": {"r²SCAN_gap_without_the_coupling_eV": 2.79, "r²SCAN_gap_with_the_coupling_eV": 2.79, "valence_top_at": "zone-boundary point k = (0, 0, 0.5)", "conduction_bottom_at": "Γ", "valence_spin_splitting_meV": 0, "valence_spin_splitting_coefficient_α_eV_Å": 0, "conduction_spin_splitting_meV": 0, "conduction_spin_splitting_coefficient_α_eV_Å": 0}, "structure": {"cell": {"a": 3.672, "b": 8.564, "c": 12.745, "alpha": 86.95, "beta": 89.36, "gamma": 82.51}, "sites": [["C", "2i", 0.0605, 0.2682, 0.2617], ["C", "2i", 0.0833, 0.4166, 0.7923], ["C", "2i", 0.14, 0.3831, 0.3273], ["C", "2i", 0.1055, 0.6841, 0.8348], ["C", "2i", 0.1738, 0.5234, 0.8624], ["C", "2i", 0.1508, 0.972, 0.8745], ["C", "2i", 0.2237, 0.8008, 0.9072], ["C", "2i", 0.3394, 0.841, 0.4173], ["C", "2i", 0.4205, 0.9346, 0.5069], ["H", "2i", 0.1276, 0.1444, 0.286], ["H", "2i", 0.1435, -0.0107, 0.1334], ["H", "2i", 0.1349, 0.2905, 0.8098], ["H", "2i", 0.1599, 0.6441, 0.3821], ["H", "2i", 0.2634, 0.3533, 0.4039], ["H", "2i", 0.3016, 0.4813, 0.9365], ["H", "2i", 0.2649, 0.042, 0.9316], ["H", "2i", 0.2692, 0.9951, 0.7969], ["H", "2i", 0.3468, 0.8929, 0.5852], ["O", "2i", 0.2224, 0.7076, 0.4483], ["O", "2i", 0.3771, 0.8854, 0.3254], ["O", "2i", 0.3837, 0.7535, 0.9885], ["N", "2i", 0.0669, 0.5369, 0.3011]], "relaxed_in": "r²SCAN+rVV10", "starting_structure": "a measured one from the Crystallography Open Database"}, "ground_state": {"method": "r²SCAN+rVV10", "program": "dft", "energy_above_hull_meV_per_atom": 214, "magnetic_order": "none"}, "notes_on_the_results": {"notes": ["Without the coupling, the conduction edge at Γ has three levels within 282 meV. With it, the second pair of levels there lies 240 meV higher than the first, and the third 281 meV higher. The closest fit to one threefold level has a split-off energy of under 1 meV. That doesn't count as a value, since unrelated levels can fit so small an energy by chance.", "Without the coupling, the valence edge isn't a threefold level that lies clear of the other bands, so it gets no split-off energy.", "The remaining notes are on the crystal's structure and ground state.", "Its volume ends 10% smaller than in the measured structure from which it began. The calculation leaves out thermal and zero-point expansion."]}, "run_times": {"this_property": ["r²SCAN single point, 2 runs (44 atoms): 7 s (24 k-points) and 21 s (108 k-points) on 16 vCPUs (Intel Xeon).", "r²SCAN single point with band energies, 2 runs (44 atoms, 24 k-points): 11 s (bands at 14 k-points) and 15 s (bands at 92 k-points) on 16 vCPUs (Intel Xeon).", "r²SCAN+SOC single point with band energies (44 atoms, 24 k-points, with a search for the band edges over many further k-points): 36 s on 16 vCPUs (Intel Xeon).", "Together these used 24 vCPU-minutes."]}}